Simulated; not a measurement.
{"formula": "SrAu4GaAl8", "space_group": "P4mm", "property": "Mössbauer parameters", "of": {"nucleus": "197Au"}, "method": {"name": "r²SCAN", "program": "dft", "known_error": "Those of linear gold(I) were 11 to 38% too small, and those of square-planar gold(III) up to 1.9 mm/s off, most of all where the measured one is near zero."}, "notes": ["Spin–orbit coupling is left out, which can move the gradients at and beside Au. In our tests it moved some heavy elements' by next to nothing, and Bi's in Bi₂Se₃ by over half.", "The line was fitted to shifts from −1.47 to +2.45 mm/s, so one outside that range may be further off."], "caution": "Some of these results are doubtful; see the notes after them.", "values": {"sites": {"Au1": {"isomer_shift_mm_per_s": null, "quadrupole_splitting_mm_per_s": 0.62, "Vzz_1e21_V_per_m2": 5.85, "asymmetry": 0, "Vzz_axis": "along c"}, "Au2": {"isomer_shift_mm_per_s": null, "quadrupole_splitting_mm_per_s": 1.04, "Vzz_1e21_V_per_m2": 9.76, "asymmetry": 0, "Vzz_axis": "along c"}, "Au3": {"isomer_shift_mm_per_s": null, "quadrupole_splitting_mm_per_s": -0.39}, "Au4": {"isomer_shift_mm_per_s": null, "quadrupole_splitting_mm_per_s": -1.83, "Vzz_1e21_V_per_m2": -17.3, "asymmetry": 0, "Vzz_axis": "along c (towards a neighbouring Ga)"}}}, "structure": {"cell": {"a": 4.28, "c": 14.585}, "sites": [["Sr", "1a", 0, 0, 0], ["Au", "1a", 0, 0, 0.2937], ["Au", "1a", 0, 0, 0.7013], ["Au", "1b", 0.5, 0.5, 0.4976], ["Au", "1b", 0.5, 0.5, 0.9047], ["Ga", "1b", 0.5, 0.5, 0.0842], ["Al", "2c", 0.5, 0, 0.1917], ["Al", "2c", 0.5, 0, 0.3957], ["Al", "2c", 0.5, 0, 0.6003], ["Al", "2c", 0.5, 0, 0.8033]], "relaxed_in": "r²SCAN", "starting_structure": "a calculated one, made by putting other elements into a structure from the Materials Project or the Crystallography Open Database and relaxing it with the learned potential PET-OMat"}, "ground_state": {"method": "r²SCAN", "program": "dft", "energy_above_hull_meV_per_atom": 0, "magnetic_order": "none"}, "notes_on_the_results": {"notes": ["The parameters are for atoms at rest. Velocities are for the γ ray of 77.3 keV. The splitting has the sign of eQVzz, for the ground level's tabulated quadrupole moment Q of +547 mb (Stone, IAEA, INDC(NDS)-0833, 2021). A site's number counts its element's sites in the structure's order.", "At Au1 the isomer shift comes out as +5.52 mm/s.", "At Au1, a coarser mesh of k-points changes the quadrupole splitting by 0.08 mm/s.", "At Au2 the isomer shift comes out as +5.72 mm/s.", "At Au2, a coarser mesh of k-points changes the quadrupole splitting by 0.08 mm/s.", "At Au3 the isomer shift comes out as +5.60 mm/s.", "At Au3, a coarser mesh of k-points changes the quadrupole splitting by 0.11 mm/s.", "So its gradient, in 10²¹ V/m², isn't given as a value: Vzz = −3.72 along c and η = 0.", "At Au4 the isomer shift comes out as +5.14 mm/s.", "By Löwdin's projections in the DFT code, Au1's d orbitals hold 9.49 electrons, and dxy + dx²−y² − (dxz + dyz)/2 − dz² is −0.01, with z along the axis of Vzz; Au2's d orbitals hold 9.50 electrons, and dxy + dx²−y² − (dxz + dyz)/2 − dz² is −0.02, with z along the axis of Vzz; Au4's d orbitals hold 9.56 electrons, and dxy + dx²−y² − (dxz + dyz)/2 − dz² is +0.01, with z along the axis of Vzz. These counts move charge from anions to cations, so they compare only between sites with like neighbours, and to about 0.03 electron. A positive imbalance makes Vzz more positive, but uneven p orbitals, which aren't counted, often outweigh it.", "The isomer shift is against a source in Pt, from the density at the nucleus by a straight line that is fitted to the measured shifts of 12 sites. It misses those by nearly a fifth of their range, so the shift isn't given as a value."]}, "run_times": {"this_property": ["r²SCAN single point with electric field gradients (14 atoms, 726 k-points): 2.4 min on 4 vCPUs (Intel Xeon).", "r²SCAN single point with electric field gradients on a coarser k-mesh as a check (14 atoms, 324 k-points): 67 s on 4 vCPUs (Intel Xeon).", "r²SCAN single point (14 atoms, 324 k-points): 46 s on 4 vCPUs (AMD EPYC).", "Together these used 17 vCPU-minutes."]}}